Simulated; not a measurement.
{"formula": "V2I3Br", "space_group": "C2/m", "property": "relaxed structure and formation energy", "method": {"name": "r²SCAN+U+rVV10 (U = 1 eV on V)", "program": "our DFT code", "known_error": "On oxides and halides with a U in our tests, it missed measured formation enthalpies by 0.03 eV per atom and volumes by 2% on average. Its competing phases and elements may have used any of our builds. Put on one zero, their energies agreed within 0.13 meV per atom in nine of ten, but about one magnetic run in fifty ended in another state."}, "notes": ["A learned potential took the relaxation's first steps, and DFT finished it. No distortion of lower symmetry was looked for, except any that an order of spins or orbitals brings, so the crystal may be unstable against one.", "The values with spin–orbit coupling rest on a further run, with no atom moved and the spins started along c. All the others leave it out. In our tests on six compounds, our DFT code and VASP differed by 0.01 eV per atom on average in the coupling's effect on the formation energy.", "The hull is built from a list of measured and predicted phases of these elements, in the same method. Most of those were relaxed by a learned potential and then loosely by DFT, which in a few left the potential's cell as it was.", "The energies of the metals with a U, and of O₂, F₂ and Cl₂, each have a shift that is fitted to measured formation enthalpies.", "A label such as V1 counts that element's sites, in the structure's order.", "The formation energy is relative to V's fitted energy, solid I₂ and solid Br₂.", "Our list of phases has no other structure of this formula, so none was compared.", "Its gap is called direct or indirect in the zone of the magnetic cell, which is twice as large as the crystal's primitive cell and folds its bands.", "In our tests on five chlorides and bromides, the gap in r²SCAN with a U was up to 1.5 eV too narrow.", "r²SCAN+U+rVV10 can choose the wrong magnetic order, or give one to a crystal that really has none."], "caution": "Some of these results are doubtful; see the notes after them.", "structure": {"cell": {"a": 17.616, "b": 4.032, "c": 13.751, "beta": 129.77}, "sites": [["V", "4i", 0.2484, 0, 0.1286], ["V", "4i", 0.2528, 0, 0.6287], ["I", "4i", 0.1228, 0, 0.1903], ["I", "4i", 0.3719, 0, 0.5523], ["I", "4i", 0.3697, 0, 0.0595], ["Br", "4i", 0.1472, 0, 0.7064]], "relaxed_in": "r²SCAN+U+rVV10 (U = 1 eV on V)", "before_relaxation": {"source": "a guess, made by putting other elements into another crystal's structure, and relaxing or resizing it with learned potentials", "space_group": "C2/m", "cell": {"a": 18.913, "b": 4.055, "c": 13.981, "beta": 127.22}, "sites": [["V", "4i", 0.2436, 0, 0.1218], ["V", "4i", 0.2564, 0, 0.6327], ["I", "4i", 0.133, 0, 0.1969], ["I", "4i", 0.3544, 0, 0.5372], ["I", "4i", 0.3592, 0, 0.0545], ["Br", "4i", 0.1665, 0, 0.7232]]}}, "values": {"formation_energy_eV_per_atom": -0.871, "energy_above_hull_meV_per_atom": 12, "band_gap_eV": 2.73, "gap_is_direct": false, "least_direct_gap_eV": 2.8, "density_g_per_cm3": 4.98, "volume_Å3_per_atom": 31.28, "magnetic_order": "antiferromagnetic", "kind_of_order_is_decided_in_this_method": false, "net_moment_μB_per_formula_unit": 0.0, "formation_energy_with_spin_orbit_eV_per_atom": -0.856, "band_gap_with_spin_orbit_eV": 2.69, "dimensions_of_bonding": 2, "is_polar": false, "nearest_neighbours_Å": {"V–Br": 2.67, "V–I": 2.83}, "neighbours": {"V1": "2 Br at 2.69 Å and 4 I (1 at 2.83, 1 at 2.84 and 2 at 2.86 Å) [VBr₂I₄ octahedron, angles 87 to 97°]", "V2": "1 Br at 2.67 Å and 5 I (4 at 2.84 and 1 at 2.88 Å) [VBrI₅ octahedron]", "I1": "3 V (1 at 2.83 and 2 at 2.84 Å)", "I2": "3 V (2 at 2.84 and 1 at 2.88 Å)", "I3": "3 V (1 at 2.84 and 2 at 2.86 Å)", "Br": "3 V (1 at 2.67 and 2 at 2.69 Å)"}, "shortest_distances_of_other_pairs_Å": {"V–V": 3.91}, "lowest_mixture_of_other_formulas": [{"formula": "VI2", "space_group": "P-3m1", "share_of_atoms": 0.75, "formation_energy_eV_per_atom": -0.774, "structure_is_from": "the Materials Project"}, {"formula": "VBr2", "space_group": "P-3m1", "share_of_atoms": 0.25, "formation_energy_eV_per_atom": -1.209, "structure_is_from": "the Materials Project"}], "energy_above_that_mixture_meV_per_atom": 12}, "notes_on_the_results": {"notes": ["Through its 4 I and 2 Br, V1 shares edges with 6 V. Through its 5 I and 1 Br, V2 shares edges with 6 V.", "The strongest bonds, judged by their lengths, form layers, and the shortest contact between those is I–I at 4.11 Å.", "The magnetic order is undecided, since the lowest states are too close to rank with confidence.", "Occupations of the d shells' natural orbitals, out of 1 for each spin, with U = 1 eV on V: V1, majority 0.99 × 3, 0.20, 0.18 and minority 0.14, 0.13, 0.03 × 3; V2, majority 0.99 × 3, 0.20, 0.19 and minority 0.15, 0.13, 0.03 × 3."]}, "run_times": {"relaxation_and_ground_state": ["The learned potential PET-OMat, first guess at the structure, which DFT may not use (12 atoms): 11 s on 4 vCPUs (AMD EPYC).", "Our DFT code, r²SCAN+U+rVV10 single point, 9 runs (12 atoms): from 22 s to 87 s (both of those: 36 k-points, spin-polarised, light settings) on 4 vCPUs (Intel Xeon), summing to 5.8 min.", "Our DFT code, r²SCAN+U+rVV10 single point, 27 runs (spin-polarised, light settings): from 7 s (24 atoms, 18 k-points) to 54 s (24 atoms, 48 k-points) on 16 vCPUs, summing to 6.9 min.", "Our DFT code, r²SCAN+U+rVV10 relaxation, 10 runs (spin-polarised): from 12 s (12 atoms, 36 k-points, 2 steps) to 2.3 min (12 atoms, 160 k-points, 2 steps) on 16 vCPUs, summing to 8.7 min.", "Our DFT code, r²SCAN+U+rVV10 single point with band energies, 5 runs (24 atoms, spin-polarised): from 30 s (12 k-points, bands at 12 k-points) to 98 s (80 k-points, bands at 38 k-points) on 16 vCPUs, summing to 5.9 min.", "Our DFT code, r²SCAN+U+rVV10+SOC single point with band energies (24 atoms, 12 k-points, bands at 12 k-points): 1.7 min on 16 vCPUs (Intel Xeon).", "Together these used 6.6 vCPU-hours."]}}